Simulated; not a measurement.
{"formula": "ScAlTeO6", "space_group": "P-31c", "property": "point defect", "of": {"defect": "Si on Al's site"}, "method": {"name": "r²SCAN supercell at one k-point, searched from several starting structures in PBEsol, relaxed in VASP, given its energies by single points in our DFT code, corrected for its size, and set against HSE06's band edges", "program": "VASP 6.6.1 for the supercells' structures, with our DFT code for their energies, our DFT code for the band edges and the permittivity, and pydefect 0.10.1 for the correction", "known_error": "Twenty donors' levels were 0.15 eV from measured ones on average, but the seven deeper than 0.1 eV were 0.4 off and the worst 1.4; formation energies were 0.5 eV off for Schottky and Frenkel pairs, nearly all in halides, and a like calculation of neutral oxygen vacancies was 0.8 eV off. All those tests but the oxygen vacancies' had VASP's energies for the supercells, and not our DFT code's. The cells weren't relaxed again in our DFT code, which would usually change the energies only slightly."}, "notes": ["Charges from +1 to −1 were calculated, in a supercell of 72 atoms whose images lie 9.9 Å apart. There, at one mean-value k-point, away from Γ, VASP relaxed ten defect structures with PBEsol, and then, with r²SCAN, the best at each charge that the defect held. A relaxation stops, often at its first step in the second functional, once it is predicted to gain under 4 meV more in the first or 8 meV in the second, and that gain is counted. One that runs out of steps may have up to 50 meV left. The size correction (after Kumagai and Oba) uses a static permittivity of 13.3 to 13.4 by axis.", "The remaining notes are on the crystal's structure and ground state.", "The gap in r²SCAN is typically 20 to 30% too narrow, by our tests."], "caution": "Some of these results are doubtful; see the notes after them.", "values": {"host_band_gap_eV": 5.29, "stable_charges": [1], "further_charges_may_be_stable": true, "transition_levels": [], "formation_energy_with_fermi_level_at_valence_band_top_eV": {"+1": -2.09}, "formation_energy_with_fermi_level_in_mid_gap_eV": 0.55, "growth_for_these_energies": {"favours_the_defect": "most", "chemical_potentials_from_elements_at_0_K_eV": {"Si": -6.86, "Al": -6.92}, "in_equilibrium_with": ["the phases into which the crystal would decompose, in its place", "solid Al₂TeO₆ (structure by analogy)", "solid SiO₂ from the Materials Project", "solid TeO₂ from the Materials Project"]}}, "structure": {"cell": {"a": 4.957, "c": 9.149}, "sites": [["Sc", "2b", 0, 0, 0], ["Al", "2c", "1/3", "2/3", 0.25], ["Te", "2d", "2/3", "1/3", 0.25], ["O", "12i", 0.0026, 0.355, 0.1361]], "relaxed_in": "r²SCAN", "starting_structure": "a calculated one from the Alexandria database"}, "ground_state": {"method": "r²SCAN", "program": "our DFT code", "energy_above_hull_meV_per_atom": 24, "magnetic_order": "none"}, "notes_on_the_results": {"notes": ["Aligned by the mean electrostatic potential, HSE06's valence-band top lies 0.84 eV below r²SCAN's, and its conduction-band bottom 0.46 eV above r²SCAN's, whose gap is 3.99 eV with the supercell's settings. These values leave out spin–orbit coupling, which hardly changes the ground state's gap. Unless it is said below, a deep level stays put while those edges move, so its depth changes by that edge's shift.", "The formation energies and levels are from single points in our DFT code with r²SCAN, at the same k-point, on the structures that VASP relaxed: the perfect cell's and the defect's at charges of +1, 0 and −1. The elements' energies are our DFT code's too, as the chemical potentials are. The structures, the spins, the orbitals that decide which states count and the relaxation that follows a capture are VASP's. So are r²SCAN's own gap and band edges above.", "At a charge of +1, it has 6 O at 1.81 Å, where Al had 6 O at 1.90 Å. At a charge of −1, it has 6 O at 1.74 to 1.84 Å, where Al had 6 O at 1.90 Å.", "These energies put the crystal 24 meV per atom above its competing phases of other formulas, which is within the functional's error, so it is taken as level with them, which narrows the chemical potentials' range or fixes them.", "The following capture's numbers are only for information, and aren't settled, since the energy of one of its two charges isn't. At a charge of −1 the defect can capture a hole from the valence-band top, which frees 3.93 eV. The atoms then move, by 2.9 amu^½ Å in mass-weighted distance, and give 1.10 eV to phonons, so the emission peaks at 2.83 eV. Of that relaxation, 0.35 eV is the correction for the cell's size, mostly for the ions' polarisation beyond it. The motion and its forces are only those within the cell. By the forces that set off that motion, the phonons' mean energy is 73 meV, and so the Huang–Rhys factor is 15. That makes the band 0.67 eV wide at half its height in the cold, and 0.71 eV at 300 K. The two states' parabolas cross 1.8 eV up, which is the classical barrier to capture without light. Any error in HSE06's gap passes into these energies. This capture is at the level (0/−1), 3.93 eV above the valence-band top and 1.37 eV below the conduction-band bottom. That isn't among the levels above, since the state at a charge of 0 misses being stable by 0.23 eV where it comes nearest. In that state, with one unpaired electron and 64% of the atoms' spin on one Te and four O, it has 6 O at 1.77 to 1.82 Å, where Al had 6 O at 1.90 Å.", "At a charge of −1, but for the move of the conduction-band bottom to HSE06's, electrons are bound hardly more deeply than in the perfect crystal, if at all, and may lie on the host. So that charge isn't counted. Whether a charge more negative than +1 is stable isn't known, since that turns on an energy that this method can't give.", "These numbers aren't settled, and are only for information. With the Fermi level at the valence-band top, the formation energy came out at 2.30 eV at a charge of 0 and 6.22 eV at −1. Counted from the valence-band top, the runs put the level (+1/−1) at 4.16 eV.", "O₂ is taken as no richer than at 1000 K and 1 bar, and all else is at 0 K. With the Fermi level less than 2.09 eV above the valence-band top its energy is below zero, so it would form until it had pushed the Fermi level back.", "Only the nearest neighbours are listed, so longer bonds may be left out. HSE06 often makes so wide a gap too narrow, by a few tenths of an eV or, in the widest, by over 2 eV, so levels may lie further from one edge or both than is given, and one just inside the true gap may be missed. The edges' error also passes into the formation energies of charged states, and of those with a shallow or localised carrier."]}, "run_times": {"this_property": ["Our DFT code, r²SCAN single point (18 atoms, 75 k-points): 7 s on 4 vCPUs (AMD EPYC).", "Our DFT code, HSE06 single point with band energies (18 atoms, 32 k-points, bands at 3 k-points): 35 s on 16 vCPUs (AMD EPYC).", "Our DFT code, r²SCAN single point with band energies (18 atoms, 144 k-points, bands at 4 k-points): 12 s on 4 vCPUs (AMD EPYC).", "Our DFT code, r²SCAN DFPT Γ-point phonons, permittivity and Born charges with their ground state (18 atoms, 75 k-points, further k-points of its own for the field's response): 35 s on 16 vCPUs (AMD EPYC).", "pydefect, finite-size charge corrections, 10 runs: 2 to 3 s each on 4 vCPUs (AMD EPYC), summing to 22 s.", "Our DFT code, r²SCAN single point, 4 runs (72 atoms, 1 k-point): from 15 s to 83 s (spin-polarised) on 4 vCPUs (Intel Xeon), summing to 3.3 min.", "Its runs, timed or not, include those on the perfect crystal, and any on an element, but not those behind its hull of competing phases."]}}